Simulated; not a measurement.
{"formula": "Rb2SnF6", "space_group": "P-3m1", "property": "effective masses", "method": {"name": "r²SCAN without spin–orbit coupling or phonons, as the bare bands' conductivity masses, averaged over each edge's carriers at 300 K", "program": "The DFT code and BoltzTraP2 26.3.1", "known_error": "We have no test on bands as narrow as its holes', whose masses depend strongly on the functional, and whose real carriers often hop as small polarons, while in our tests the electrons' masses of 12 semiconductors were 8% off HSE06's."}, "notes": ["A carrier's mass is the harmonic mean over directions.", "The distance to the next band is the least at one k-point, among the states within 0.1 eV of the edge.", "Coordinates of k are in the reciprocal axes of the conventional cell.", "The remaining notes are on the crystal's structure and ground state.", "The gap of a halide in r²SCAN is typically 25 to 35% too narrow, by our tests."], "caution": "The crystal's structure or ground state is in some doubt; see the notes after the results.", "values": {"electron_mass_mₑ": 0.68, "electron_masses_by_direction_mₑ": {"in the ab plane": 0.66, "along c": 0.72}, "electron_density_of_states_mass_mₑ": 0.67, "effective_density_of_conduction_states_at_300_K_per_cm3": 1.4e+19, "conduction_bottom_at": "Γ", "distance_to_the_next_conduction_band_eV": 4.06, "hole_mass_mₑ": 19, "hole_masses_by_direction_mₑ": {"in the ab plane": 19, "along c": 18}, "hole_density_of_states_mass_mₑ": 33, "effective_density_of_valence_states_at_300_K_per_cm3": 4.7e+21, "valence_top_at": "near k = (0, 0.2, 0.32)", "distance_to_the_next_valence_band_eV": 0.0}, "structure": {"cell": {"a": 6.044, "c": 4.785}, "sites": [["Rb", "2d", "1/3", "2/3", 0.3001], ["Sn", "1a", 0, 0, 0], ["F", "6i", 0.1578, 0.8422, 0.7732]], "relaxed_in": "r²SCAN", "starting_structure": "a calculated one from the Materials Project"}, "ground_state": {"method": "r²SCAN", "program": "dft", "energy_above_hull_meV_per_atom": 0, "magnetic_order": "none"}, "notes_on_the_results": {"notes": ["The remaining notes are on the crystal's structure and ground state.", "Learned potentials relaxed some other structures of this formula and put them higher, and DFT didn't calculate them, so one may still be lower."]}, "run_times": {"this_property": ["r²SCAN single point with band energies, 4 runs (9 atoms, 80 k-points): from 4 s (bands at 1 k-point) to 14 s (bands at 109 k-points) on 4 vCPUs (Intel Xeon), summing to 39 s.", "r²SCAN single point with band energies, 2 runs (9 atoms, 80 k-points, bands at 320 k-points): 6 to 10 s each on 16 vCPUs (Intel Xeon).", "BoltzTraP2, band interpolation and Boltzmann transport (9 atoms, 9 bands, 151 irreducible k-points): 7 s on 4 vCPUs (AMD EPYC).", "Together these used 7.3 vCPU-minutes."]}}